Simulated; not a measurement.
{"step": "(CH3)2NNH2* → N(CH3)2* + NH2*", "covered_by": "(Cp)*, 3 in the cell, or 1.9 a nm²", "abbreviations": {"Cp": "cyclopentadienyl, C5H5"}, "face": "Ru(0001)", "about": "Part of a network of reactions for the thermal atomic layer deposition of Ru on itself. The slab was cut from the crystal at rev-vdW-DF2's lattice (a = 2.711, c = 4.276 Å), and is 6.4 Å thick, with its lowest 50% of atoms held. In rev-vdW-DF2's tests of this slab with Cl, CO and an adatom, a finer k-mesh than the energies' moved an energy of adsorption by up to 0.01 eV (0.5%), a wider cell (where the site was the same) by 0.01 eV (0.6%), and more held layers by 0.07 eV (3.3%), where the percentages are of those energies' mean size.", "method": "Plane-wave PAW DFT in our DFT code. rev-vdW-DF2 made the structures and vibrations, from starts that learned potentials proposed, and r²SCAN+rVV10, optB88-vdW and RPBE are single points on those structures. optB88-vdW is close kin to rev-vdW-DF2, so their agreement shows little. RPBE has no dispersion, so it binds large fragments too weakly, to the slab and to each other. A star marks what is adsorbed. Energies are electronic, with no zero-point energy unless they say so. PET-MAD ran with D3 dispersion. The slab is Ru100, with its lowest 50 atoms held, in a cell of 1.59 nm² by 25 Å, with a dipole correction. Its k-mesh is 2×2 shifted for structures and 3×3 shifted for energies, which are extrapolated from a Gaussian smearing of 0.2 eV. Each energy had a search for lower electronic states. rev-vdW-DF2's also tested for a magnet, and the other methods have spin only where it found one. In a bond or a structure the slab's atoms are marked (s) and the layer's (l), and z is from the slab's highest atom under the layer alone. Atoms count as bonded within 1.22 times the sum of their covalent radii plus 0.1 Å, and hollows of different stacking aren't told apart. Wavenumbers are with the slab held still, so by the reduced mass the stretch of a bond to one of its atoms is too low, by up to about half where that atom is much the lighter. The layer is held still too, so the stretch of a heavy atom's bond to one of its light atoms can be several times too low. The layer's copies are spectators, and whatever the equation names is added to them. Every structure has that same count, which stay whole on the slab but are arranged anew, and its energy is taken against the layer alone, as its own search arranged it, which needn't be the lowest way. What is added can squeeze the spectators into the rest of a small cell, which can cost more than on a wide face at this coverage. Only a metal atom that is added, bare or in a complex, may bond to spectators, and not if one of its ligands is their like. Any other bond to one counts as another species, and so as another step. Whether such a layer would form, or last at a process's temperature, isn't tested here. Each reactant and product is at its lowest found, in a cell of its own with the whole layer.", "the_layer_alone_in_rev-vdW-DF2": {"copies_by_their_bonds": {"C to 1 Ru (×5)": 3}}, "search": "The learned potential PET-MAD began 18 scans and 40 guesses with the bonds half made, tried tops in 64 further arrangements of the spectators, and refined the lowest. DFT tried 3 of its lowest paths, and a lower one may exist. Moves between sites, of the spectators too, are taken to be faster than the step.", "known_errors": ["Against 15 barriers of small molecules on Ru, Rh, Ir and NiAl, derived from measurements (three are those of functionals that match molecular beams, one of them RPBE), the mean absolute error was 0.41 eV (46% of the mean size) in rev-vdW-DF2, 0.50 (55%) in r²SCAN+rVV10, 0.35 (39%) in optB88-vdW and 0.16 (18%) in RPBE. On average rev-vdW-DF2 put the 7 from the gas 0.56 eV (77%) too low, the 5 splittings on the surface 0.29 eV (31%) too low and the 3 recombinations 0.28 eV (22%) too high. In rev-vdW-DF2, 29 differences between them of over 0.2 eV (0.87 on average) were 58% off, and 86% had the right sign. So rev-vdW-DF2 missed our pass mark (0.2 eV and 25%, with differences under 50% off and 85% right in sign). RPBE met it. Trends between faces are barely tested. No measured case had a halogen, a precursor or a large ligand, or was on Mo or a silicide.", "That check is of clean faces. Among spectators only two values were checked, water's binding among O on Ru and CO's barrier to burning among O on Rh (with 0.44 of a layer, against the measured 0.5), and the mean absolute error was 0.18 eV (20% of the mean size) in rev-vdW-DF2, 0.33 (37%) in r²SCAN+rVV10, 0.18 (21%) in optB88-vdW and 0.27 (30%) in RPBE. These are too few for a pass.", "A lower arrangement may exist. A fragment that is no step's reactant has seldom had such a start.", "Of 161 random states and tops on covered faces, a search twice as long from another seed found one lower by over 0.1 eV for 29 (18%), by 1.12 eV at most, and only a higher one for 25. It found one for 1 of the 2 that had none.", "In 14 random cases with no spin in the narrower cells, VASP's r²SCAN+rVV10 gave the saddles' heights over their two ends within 0.008 eV of this program's on average (1.0% of their mean size), and 0.04 eV at worst."], "outcome": "The top is a saddle that was converged on DFT's forces, with a negative curvature along its mode. DFT relaxations from its two sides gave the structures before and after it. Those could stop at 0.05 eV/Å, so either may be a shelf and no true minimum.", "top_above_the_reactants_eV": {"covered": {"rev-vdW-DF2": 0.37, "r²SCAN+rVV10": 0.49, "optB88-vdW": 0.32, "RPBE": 0.42, "range": "0.17 eV, 42% of their mean size (0.17 eV without RPBE)"}, "clean": {"rev-vdW-DF2": 0.34, "r²SCAN+rVV10": 0.44, "optB88-vdW": 0.3, "RPBE": 0.34}}, "top_above_the_free_molecule_eV": {"covered": {"rev-vdW-DF2": -0.91, "r²SCAN+rVV10": -1.04, "optB88-vdW": -0.99, "RPBE": 0.65, "range": "1.69 eV, 188% of their mean size (0.13 eV without RPBE)", "signs": "differ, but only by RPBE's"}, "clean": {"rev-vdW-DF2": -1.47, "r²SCAN+rVV10": -1.63, "optB88-vdW": -1.51, "RPBE": -0.15}}, "rise_of_the_top_from_the_clean_face_eV": {"rev-vdW-DF2": 0.56, "r²SCAN+rVV10": 0.59, "optB88-vdW": 0.52, "RPBE": 0.8, "range": "0.28 eV, 45% of their mean size (0.07 eV without RPBE)", "signs": "agree"}, "rates": {"about": "By transition-state theory, at kT/h over the highest in free energy of the top and the two sides, with no tunnelling, diffusion or count of equivalent paths. Where two fragments meet, a constant is per site, and is to be multiplied by both coverages. The adsorbate's atoms vibrate harmonically on a rigid slab, with imaginary modes and those under 50 cm⁻¹ raised to that, which understates the entropy of what is loosely bound. They leave out the layer's own vibrations and the entropy of its arrangements. The products apart have no energy here, so no rise to them is counted.", "°C": [200, 300, 400], "forward": {"rev-vdW-DF2_zero_point_change_to_the_top_eV": -0.09, "rev-vdW-DF2_prefactor_over_the_top_at_300_°C_per_s": "6.5e+12", "log10_rate_constant_per_s": {"rev-vdW-DF2": [9.8, 10.4, 10.8], "r²SCAN+rVV10": [8.5, 9.3, 9.9], "optB88-vdW": [10.3, 10.8, 11.1], "RPBE": [9.2, 9.9, 10.4], "range": [1.8, 1.5, 1.2], "range_without_RPBE": [1.8, 1.5, 1.2]}}, "from_the_gas": {"about": "Of an ideal gas that is trapped at every collision, and then either leaves or takes this step, on 15 sites a nm². It assumes a free way to where the path begins, which may be a ready hole in the layer, so the real chance may be orders of magnitude lower.", "collisions_per_site_and_s_at_10_Pa": [10000.0, 9500.0, 8700.0], "log10_chance_per_collision_if_the_way_in_is_free": {"rev-vdW-DF2": [0.0, 0.0, 0.0], "r²SCAN+rVV10": [0.0, 0.0, 0.0], "optB88-vdW": [0.0, 0.0, 0.0], "RPBE": [-11.9, -10.6, -9.7], "range": [11.9, 10.6, 9.7], "range_without_RPBE": [0.0, 0.0, 0.0]}}}, "in_rev-vdW-DF2": {"apart": {"(CH3)2NNH2*": "N to 1 Ru (×2)", "NH2*": "N to 2 Ru"}, "along_the_path": {"before": {"eV_against_the_top_on_the_structures_mesh": -0.3, "parting_N5–N10_Å": 1.48, "bonded": "N to 1 Ru (×2)"}, "top": {"eV_against_the_top_on_the_structures_mesh": 0.0, "parting_N5–N10_Å": 1.86, "bonded": "N to 1 Ru (×2)"}, "after": {"eV_against_the_top_on_the_structures_mesh": -1.42, "parting_N5–N10_Å": 3.78, "bonded": "N to 1 Ru; N to 2 Ru"}}, "at_the_top": {"bonds_to_the_slab_Å": {"N5–Ru(s)": [2.17], "N10–Ru(s)": [2.03]}, "own_bonds_Å": {"C1–N5": 1.46, "N5–C6": 1.46}, "bader_charge_e": -0.13, "bader_charges_e": {"C1": 0.3, "N5": -0.74, "C6": 0.31, "N10": -0.79}, "work_function_eV": {"the_layer_alone": 3.97, "with_it": 3.44}, "wavenumbers_cm-1": "397i 93 106 146 204 219 279 302 325 353 465 502 560 797 871 882 993 1051 1097 1145 1177 1361 1377 1386 1409 1417 1433 1445 2818 2871 2899 2947 2969 2985 3287 3400", "to_the_nearest_spectators_Å": ["H4–H(l) 2.11", "H8–H(l) 2.23", "H7–H(l) 2.42"], "structure_Å": "C1 0.00 0.00 3.04; H2 -0.58 0.05 3.98; H3 -0.17 -0.96 2.53; H4 1.07 0.07 3.30; N5 -0.35 1.10 2.14; C6 -0.21 2.38 2.83; H7 -0.65 3.19 2.21; H8 0.86 2.62 2.96; H9 -0.69 2.36 3.83; N10 -2.20 0.94 1.96; H11 -2.57 1.70 2.55; H12 -2.37 0.04 2.42; Ru(s) 0.13 1.02 0.03; Ru(s) -2.53 1.00 -0.04; H(l) 2.53 -1.08 2.31; H(l) 2.16 4.35 2.43; H(l) -2.58 4.61 2.58"}}, "notes": ["Some of the clean face's values are from a cell of another width.", "In RPBE the reactant lies above the free molecule at this structure, so barriers and rates from that state mean little there."], "doubts": ["The barrier to getting through the layer from the gas has no estimate here, and may be what limits this step."], "run_times": ["a search for a fragment's layers with the learned potential PET-MAD (180 atoms): 3,117 s on 16 vCPUs (AMD EPYC).", "anneals by molecular dynamics, and relaxations with a learned potential, and not DFT (130 atoms): 112 s on one shared H100.", "relaxations with a learned potential, and not DFT (130 atoms): 1 s on one shared H100.", "rev-vdW-DF2 relaxation of a slab in our DFT code, 4 runs (130 atoms): 353 to 556 s each on 16 vCPUs (AMD EPYC).", "rev-vdW-DF2 single point on a slab in our DFT code, with a search for lower electronic states, 3 runs (130 to 142 atoms): 96 to 1,092 s each on 16 vCPUs (AMD EPYC).", "a search for a fragment's poses with the learned potential PET-MAD (112 atoms): 613 s on 16 vCPUs (AMD EPYC).", "a search for a step's saddles with the learned potential PET-MAD, 2 runs (112 to 142 atoms): 1,405 to 1,668 s each on 16 vCPUs (AMD EPYC, Intel Xeon).", "a search for a fragment's poses among spectators with the learned potential PET-MAD (142 atoms): 551 s on 16 vCPUs (AMD EPYC).", "rev-vdW-DF2 search for a saddle and its ends in our DFT code, with the learned potential PET-MAD choosing the steps (142 atoms): 2,571 s on 16 vCPUs (AMD EPYC).", "r²SCAN+rVV10 single point on a slab in our DFT code, with a search for lower electronic states, 2 runs (130 to 142 atoms): 500 to 556 s each on 16 vCPUs (Intel Xeon).", "optB88-vdW single point on a slab in our DFT code, with a search for lower electronic states, 2 runs (130 to 142 atoms): 99 to 240 s each on 16 vCPUs (AMD EPYC, Intel Xeon).", "RPBE single point on a slab in our DFT code, with a search for lower electronic states, 2 runs (130 to 142 atoms): 92 to 101 s each on 16 vCPUs (AMD EPYC).", "rev-vdW-DF2 force constants of an adsorbate by finite differences in our DFT code, 2 runs (142 atoms): 2,134 to 5,013 s each on 16 vCPUs (Intel Xeon)."]}